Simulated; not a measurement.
{"material": "amorphous Zr₅₆Hf₃₇La₇ oxynitride with 35% N", "nominal_atomic_percent": {"Hf": 13.85, "La": 2.62, "N": 21.9, "O": 40.68, "Zr": 20.96}, "how_its_cells_were_made": "The learned potential PET-MAD-S 1.6 cooled 6 melts of about 98 atoms (starting temperature 4500 K) at 98 to 99 K/ps, with its pressure corrected to DFT's, to 45% of their starting temperature, and then to 300 K in a few ps. VASP, in r²SCAN+rVV10 without spin, then relaxed each glass's atoms and volume at 0 K. Springs kept the hot anions from pairing. So fast a quench leaves more disorder than a real glass has, and the composition may really crystallise or unmix.", "cell": "Number 3 of 6. One cell's values scatter about the glass's.", "atoms_in_the_cell": {"Hf": 13, "La": 3, "N": 21, "O": 39, "Zr": 20}, "structure": {"method": "A learned potential's quench, last relaxed in r²SCAN+rVV10 by our DFT code.", "cubic_cell_side_angstrom": 11.018, "positions_angstrom": {"Hf": [[10.77, 6.69, 8.84], [7.02, 10.02, 1.92], [5.27, 6.83, 6.38], [8.62, 10.28, 4.71], [7.35, 8.09, 9.78], [0.48, 3.63, 10.18], [6.65, 1.61, 4.79], [2.26, 7.5, 6.44], [5.2, 1.19, 10.43], [8.26, 7.31, 6.25], [0.98, 2.83, 2.36], [5.14, 2.79, 7.31], [3.55, 4.31, 0.95]], "La": [[4.01, 9.26, 8.97], [10.76, 9.99, 7.83], [8.24, 4.12, 7.61]], "N": [[1.46, 4.23, 0.86], [8.72, 0.1, 0.85], [3.93, 6.33, 7.76], [4.23, 6.78, 4.53], [1.03, 7.61, 4.8], [0.59, 4.95, 3.4], [1.78, 2.26, 9.45], [6.34, 10.63, 5.68], [9.02, 6.48, 4.44], [6.9, 5.59, 5.94], [10.59, 7.92, 1.94], [2.65, 6.53, 2.15], [9.63, 6.31, 7.21], [5.1, 9.23, 2.67], [7.59, 0.44, 3.29], [1.16, 7.92, 8.06], [6.93, 2.12, 6.83], [7.9, 8.47, 0.74], [7.44, 5.93, 9.85], [3.56, 10.82, 10.89], [0.75, 4.93, 8.6]], "O": [[1.88, 5.47, 6.05], [6.67, 7.76, 7.55], [10.03, 3.83, 5.85], [6.59, 6.43, 2.91], [1.43, 2.35, 4.39], [5.77, 0.38, 1.14], [9.52, 8.42, 9.55], [3.07, 3.05, 6.8], [8.99, 0.5, 8.3], [7.99, 2.87, 0.61], [10.58, 10.33, 4.24], [5.33, 7.73, 10.12], [3.42, 4.78, 9.94], [7.02, 1.46, 9.56], [3.27, 3.77, 3.05], [10.42, 5.72, 10.79], [10.84, 2.13, 0.59], [8.78, 5.3, 1.96], [5.8, 4.2, 8.44], [4.61, 2.78, 0.31], [3.39, 0.54, 5.88], [4.72, 0.92, 3.65], [0.55, 1.04, 6.79], [3.92, 8.8, 6.45], [7.9, 8.85, 3.51], [5.11, 3.04, 5.23], [4.52, 1.16, 8.38], [10.25, 2.22, 3.22], [9.47, 3.39, 9.58], [7.53, 3.09, 3.63], [4.99, 5.69, 0.84], [8.79, 9.3, 6.48], [10.69, 10.92, 10.04], [2.29, 1.4, 1.76], [6.38, 9.93, 9.13], [1.99, 10.59, 8.75], [2.68, 10.0, 3.5], [8.83, 1.13, 5.49], [0.81, 10.11, 1.23]], "Zr": [[10.6, 2.02, 5.29], [7.15, 0.19, 7.67], [10.79, 5.76, 5.2], [2.58, 4.69, 8.02], [7.48, 5.09, 4.05], [2.62, 5.54, 3.99], [8.99, 1.36, 10.19], [8.6, 1.82, 2.21], [0.67, 6.04, 1.66], [8.65, 7.32, 2.37], [8.57, 4.77, 0.05], [3.41, 2.16, 4.59], [5.24, 5.77, 9.74], [3.85, 10.86, 1.92], [9.98, 9.5, 0.41], [4.75, 7.21, 2.52], [4.52, 10.07, 4.9], [1.54, 0.55, 10.83], [2.32, 1.24, 7.73], [0.85, 9.14, 3.3]]}}, "density": {"method": "The volume that VASP's r²SCAN+rVV10 gave after the learned potential's quench.", "known_error": "It was 4% from the measured density (root mean square) in 45 oxide glasses and dense films.", "g_per_cm3": 6.8}, "thermal_conductivity": {"method": "Calculated by the harmonic theory of Allen and Feldman, in r²SCAN+rVV10 without spin, by our plane-wave PAW DFT code. That relaxed the cell's atoms again at its volume, to 0.003 eV/Å, and found its force constants by perturbation theory, at 500 eV and Γ. They were interpolated to 4×4×4 wavevectors, with the long-ranged forces of the Born charges. A mode's diffusivity sums its couplings to the others by the heat flux, and we gave that sum's delta function a Gaussian's standard deviation of 1.1 meV, which is four spacings of the lower half of the modes. The modes have Bose–Einstein statistics, and the structure is frozen at every temperature. Anharmonicity, the long free paths of sound waves, any electrons' heat and a film's interfaces are left out.", "known_error": "It usually reads low, and it failed its check on films. For about 55 bulk oxide glasses at room temperature, it gave a median 0.8 of the measured value, and 0.65 to 1.1 for eight in ten. About a quarter of those were measured as diffusivities, which we multiplied by our own heat capacities. For 19 oxide and nitride films the median was 0.8 too, but that range was 0.5 to 1.6, and it predicted the changes between one laboratory's films no better than assuming none. In–Zn and In–Ga–Zn oxides read 0.45 to 0.75, and no oxide of Hf or Zr could be checked. Other temperatures are nearly unchecked, and the cold values can be much lower still, as Si₃N₄'s was at 100 K.", "at_300_k_w_per_m_k": 0.812, "along_x_y_and_z_at_300_k_w_per_m_k": [0.839, 0.786, 0.81], "by_temperature_w_per_m_k": {"100 K": 0.418, "150 K": 0.568, "200 K": 0.678, "250 K": 0.756, "300 K": 0.812, "400 K": 0.881, "500 K": 0.92, "600 K": 0.943}}, "dielectric_response": {"method": "Perturbation theory in r²SCAN+rVV10 by our DFT code, on a shifted 2×2×2 mesh, with the ions' part from the harmonic modes at Γ. One soft mode can dominate that part in a cell.", "known_error": "These weren't themselves checked against measurements. In 356 oxide cells both constants were a median 2% above those of a method in VASP, whose static constant erred by about 25% against measured oxides. That one was 1.6 to 1.8 times too high for five of nine films with much La or Zr, and only 0.4 to 0.6 of the four highest measured constants, those of Nb₂O₅, SrTa₂O₆, LaLuO₃ and a bismuth borate.", "electronic_dielectric_constant": 5.42, "static_dielectric_constant": 26.7, "mean_born_charges_e": {"Hf": 4.71, "La": 4.42, "N": -3.27, "O": -2.69, "Zr": 4.96}}, "run_times": ["r²SCAN+rVV10 relaxation, perturbation theory with a field and Allen–Feldman sums in our DFT code (96 atoms): 673 s on 16 vCPUs (AMD EPYC)."]}